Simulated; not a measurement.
{"formula": "Rb2O", "space_group": "Fm-3m", "property": "Bader charges", "method": {"name": "r²SCAN+rVV10, with Bader's analysis of the density", "program": "our DFT code", "known_error": "In our tests on over 100 crystals, our DFT code's and VASP's mean charges of an element differed by 0.01 e in the median, and by about 0.3 e at most, in perchlorates, where our DFT code's match a calculation with all the electrons."}, "notes": ["A Bader charge is not an oxidation state: in a salt it's usually smaller, and in an alloy it also counts how the atoms share the space.", "Our own script averages the atoms' charges, and gives any maximum of the density on a bond between two like atoms of a non-metal or metalloid to those atoms.", "The remaining notes are on the crystal's structure and ground state.", "The gap in r²SCAN+rVV10 is typically 20 to 30% too narrow, by our tests."], "values": {"mean_charges_e": {"Rb": 0.75, "O": -1.51}, "mean_basin_volumes_Å3": {"Rb": 26.3, "O": 21.6}}, "structure": {"cell": {"a": 6.691}, "sites": [["Rb", "8c", 0.25, 0.25, 0.25], ["O", "4a", 0, 0, 0]], "relaxed_in": "r²SCAN+rVV10", "starting_structure": "a measured one from the Crystallography Open Database"}, "ground_state": {"method": "r²SCAN+rVV10", "program": "our DFT code", "energy_above_hull_meV_per_atom": 0, "magnetic_order": "none"}, "run_times": {"this_property": ["Our DFT code, r²SCAN+rVV10 single point with Bader charges (3 atoms, 8×8×8 k-mesh): 4 s on 4 vCPUs (AMD EPYC)."]}}